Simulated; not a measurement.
{"formula": "NiMn5Br12", "space_group": "C2/m", "property": "a calculation that gave no result", "of": {"calculation": "magnetocrystalline anisotropy", "settings": {"functional": "r2SCAN", "self-consistent": false}}, "method": {"name": "magnetocrystalline anisotropy, for the crystal as relaxed in r²SCAN+U+rVV10 (U = 2.4 eV on Ni and 1.7 eV on Mn)", "program": "dft"}, "notes": ["The remaining notes are on the crystal's structure and ground state.", "In our tests on five chlorides and bromides, the gap in r²SCAN with a U was up to 1.5 eV too narrow.", "r²SCAN+U+rVV10 can choose the wrong magnetic order, or give one to a crystal that really has none."], "caution": "The crystal's structure or ground state is in some doubt; see the notes after the results.", "structure": {"cell": {"a": 6.628, "b": 11.48, "c": 12.668, "beta": 100.04}, "sites": [["Ni", "2a", 0, 0, 0], ["Mn", "2d", 0, 0.5, 0.5], ["Mn", "4g", 0, 0.3333, 0], ["Mn", "4h", 0, 0.1669, 0.5], ["Br", "4i", 0.1262, 0, 0.3778], ["Br", "4i", 0.2802, 0, 0.8818], ["Br", "8j", 0.1992, 0.1598, 0.1182], ["Br", "8j", 0.1255, 0.3332, 0.3769]], "relaxed_in": "r²SCAN+U+rVV10 (U = 2.4 eV on Ni and 1.7 eV on Mn)", "starting_structure": "a guess, made by putting other elements into another crystal's structure, and relaxing or resizing it with learned potentials"}, "ground_state": {"method": "r²SCAN+U+rVV10", "program": "dft", "energy_above_hull_meV_per_atom": 5, "magnetic_order": "ferrimagnetic", "kind_of_order_is_decided_in_this_method": false}, "notes_on_the_results": {"notes": ["The anisotropy is not settled, since the spins' response to spin–orbit coupling comes out unstable. An unstable response may be the method's fault, or the calculated collinear order may be no minimum.", "The remaining notes are on the crystal's structure and ground state.", "The magnetic order is undecided, since the lowest states are too close to rank with confidence."]}, "run_times": {"this_calculation": ["r²SCAN single point with force-theorem magnetic anisotropy, stopped by an error, 3 runs (18 atoms, 24 k-points, spin-polarised): 2.5 to 3.8 min each on 16 vCPUs (Intel Xeon), summing to 9.3 min."]}}